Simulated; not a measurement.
{"formula": "La2S3", "space_group": "C2/m", "property": "effective masses", "method": {"name": "r²SCAN+rVV10 without spin–orbit coupling or phonons, as the bare bands' conductivity masses, averaged over each edge's carriers at 300 K", "program": "The DFT code and BoltzTraP2 26.3.1", "known_error": "In our tests against HSE06 with spin–orbit coupling, r²SCAN's mean masses were 8% off for the electrons of 12 semiconductors and 13% off for the holes of nine, which were mostly too light."}, "notes": ["A carrier's mass is the harmonic mean over directions.", "The distance to the next band is the least at one k-point, among the states within 0.1 eV of the edge.", "Coordinates of k are in the reciprocal axes of the conventional cell.", "The remaining notes are on the crystal's structure and ground state.", "The gap in r²SCAN+rVV10 is typically 20 to 30% too narrow, by our tests."], "structure": {"cell": {"a": 7.351, "b": 12.686, "c": 7.096, "beta": 109.52}, "sites": [["La", "2a", 0, 0, 0], ["La", "2d", 0, 0.5, 0.5], ["La", "4g", 0, 0.3284, 0], ["S", "4i", 0.278, 0, 0.7696], ["S", "8j", 0.2482, 0.3424, 0.7669]], "relaxed_in": "r²SCAN+rVV10", "starting_structure": "a calculated one from the Alexandria database"}, "values": {"electron_mass_mₑ": 0.73, "electron_masses_by_direction_mₑ": {"along [101]": 0.58, "along b": 0.82, "at 2° from [10−1]": 0.88}, "electron_density_of_states_mass_mₑ": 1.4, "effective_density_of_conduction_states_at_300_K_per_cm3": 4.1e+19, "conduction_bottom_at": "zone-boundary point k = (0, 1, 0)", "distance_to_the_next_conduction_band_eV": 0.35, "hole_mass_mₑ": 2.2, "hole_masses_by_direction_mₑ": {"at 4° from c": 1.1, "at 4° from the normal to the bc plane": 4.6, "along b": 5.8}, "hole_density_of_states_mass_mₑ": 3.0, "effective_density_of_valence_states_at_300_K_per_cm3": 1.3e+20, "valence_top_at": "zone-boundary point k = (0, 1, 0)", "distance_to_the_next_valence_band_eV": 0.07}, "ground_state": {"method": "r²SCAN+rVV10", "program": "dft", "energy_above_hull_meV_per_atom": 164, "magnetic_order": "none"}, "notes_on_the_results": {"notes": ["The remaining notes are on the crystal's structure and ground state.", "The crystal lies 164 meV per atom above another structure of this formula, a measured one (COD 1527122) in space group Pnma."]}, "run_times": {"this_property": ["r²SCAN+rVV10 single point with band energies, 5 runs (10 atoms, 36 k-points): from 8 s (bands at 63 k-points) to 23 s (bands at 288 k-points) on 16 vCPUs, summing to 68 s.", "BoltzTraP2, band interpolation and Boltzmann transport (10 atoms, 7 bands, 579 irreducible k-points): 8 s on 4 vCPUs (Intel Xeon).", "Together these used 19 vCPU-minutes."]}}